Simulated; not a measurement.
{"formula": "InSn2Bi", "space_group": "I-42d", "property": "optical response and colour of a metal", "method": {"name": "r²SCAN+rVV10", "program": "dft", "known_error": "In our tests on 21 metals, its reflectance near 633 nm missed the measured one by 4 percentage points in the median, but by 19 to 28 in copper, TiN and AuAl₂, and in an earlier test by 38 in VN."}, "notes": ["The spectrum is that of independent particles, without local fields or spin–orbit coupling. The free electrons' damping isn't calculated, but taken as 0.1 eV. The transitions between bands are smeared by 0.1 eV, and their lifetimes, which would smooth peaks and dips, are left out.", "A reflectance is a flat surface's at normal incidence, and the colour is that of its mirror reflection in daylight. They and ε are means over polarisations. The film is free-standing and has that mean ε, and the sunlight is AM1.5G. The sphere is far smaller than the wavelength, and a value for a range is a mean over photon energy. The dip is the lowest clear local minimum from 390 to 750 nm, and its place is only rough.", "The lowest plasmon is taken as the first energy at which ε₁ rises through zero with an ε₂ under 2, or under 5 if that zero is sharp. The strongest peak of energy loss can lie far higher. Over 8 eV ε₁ often grazes zero, so the plasmon can be many eV wide, and another zero could have counted. Its energy hasn't been tested against measurement."], "values": {"unscreened_plasma_energy_of_free_electrons_eV": 1.6, "polarisation_of_plasmon_and_onset": "none, as they are those of the mean ε", "lowest_plasmon_eV": 12.15, "interband_onset_eV": null, "reflectance_percent": {"450 nm": 46, "550 nm": 45, "633 nm": 44, "650 nm": 43}, "permittivity_at_633_nm": {"ε1": 12, "ε2": 15}, "dip_in_reflectance": {"wavelength_nm": 720, "reflectance_percent": 41}, "interband_ε2": {"0.5 eV": 8.6, "0.75 eV": 29, "1 eV": 26, "1.25 eV": 20, "1.5 eV": 14, "2 eV": 16, "3 eV": 18, "5 eV": 6.2}, "colour_CIELAB": {"L*": 73, "a*": 0, "b*": -1, "C*": 1}, "sunlight_absorbed_by_an_opaque_piece_percent": 53, "daylight_through_a_10_nm_film_percent": 26, "width_of_hyperbolic_range_eV": 0.0, "absorption_of_a_small_sphere_in_water_um2_per_um3": {"400 to 700 nm": 11, "700 to 1350 nm": 5.6}, "mean_interband_ε2_from_800_to_2500_nm": 21}, "structure": {"cell": {"a": 6.64, "c": 13.374}, "sites": [["In", "4a", 0, 0, 0], ["Sn", "8d", 0.2331, 0.25, 0.125], ["Bi", "4b", 0, 0, 0.5]], "relaxed_in": "r²SCAN+rVV10", "starting_structure": "a calculated one from the Alexandria database"}, "ground_state": {"method": "r²SCAN+rVV10", "program": "dft", "energy_above_hull_meV_per_atom": 101, "magnetic_order": "none"}, "notes_on_the_results": {"notes": ["The mean ε₁ first rises through zero at 0.27 eV, but with an ε₂ of 14 that is too damped to count as a plasmon. The lowest zero that is sharp, or has little loss, is the plasmon at 12.15 eV.", "Up to 8 eV, the mean ε₂ of the transitions between bands has local peaks of 30 at 0.8 eV and 20 at 3.2 eV. It is already over 1 at 0.3 eV, the lowest energy that is looked at, so no onset is given. A clear window, in which it stays under 1 just above the plasmon, is looked for only where the plasmon lies under 5 eV.", "The absorption of a small sphere of it in water has no strong, clear peak between 0.5 and 5 eV, but rises to 81 μm² per μm³ by 5 eV. The sphere's plasmon needs ε₁ near −3.5 and a small ε₂.", "From 3.04 eV to 3.35 eV, ε₁ is negative for one polarisation and positive for another. But to count as hyperbolic it has to be larger in size than ε₂ in both, and no such range is 0.05 eV wide. Within that stretch it comes nearest at 3.19 eV, where ε is 5.4 + 20i across c and −5.9 + 21i along c.", "The remaining notes are on the crystal's structure and ground state.", "Spin–orbit coupling takes the ground state's density of states at the Fermi level from 0.11 to 0.13 per eV per atom."]}, "run_times": {"this_property": ["r²SCAN+rVV10 single point with independent-particle optics (8 atoms, 200 k-points, 100-point k-mesh for the optics, 134 bands, k·p interpolation between the k-points): 2.2 min on 4 vCPUs (Intel Xeon)."]}}